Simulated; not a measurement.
{"formula": "AgNbO3", "space_group": "Cmcm", "property": "Bader charges", "method": {"name": "r²SCAN, with Bader's analysis of the density", "program": "our DFT code", "known_error": "In our tests on over 100 crystals, our DFT code's and VASP's mean charges of an element differed by 0.01 e in the median, and by about 0.3 e at most, in perchlorates, where our DFT code's match a calculation with all the electrons."}, "notes": ["A Bader charge is not an oxidation state: in a salt it's usually smaller, and in an alloy it also counts how the atoms share the space.", "Our own script averages the atoms' charges, and gives any maximum of the density on a bond between two like atoms of a non-metal or metalloid to those atoms.", "The remaining notes are on the crystal's structure and ground state.", "A real form can lie above another if it is made at high pressure or temperature. DFT can also misrank two forms, as r²SCAN puts rutile above anatase, and hcp Co above bcc.", "r²SCAN puts Cu's and Ag's filled d levels too high, so such a compound's gap is typically 0.8 to 1.5 eV too narrow, and can close."], "values": {"mean_charges_e": {"Ag": 0.72, "Nb": 2.91, "O": -1.21}, "mean_basin_volumes_Å3": {"Ag": 16.4, "Nb": 8.8, "O": 11.8}}, "structure": {"cell": {"a": 7.806, "b": 7.87, "c": 7.886}, "sites": [["Ag", "4c", 0, 0.0041, 0.25], ["Ag", "4c", 0, 0.5061, 0.25], ["Nb", "8d", 0.25, 0.25, 0], ["O", "8e", 0.209, 0, 0], ["O", "8f", 0, 0.2889, 0.0343], ["O", "8g", 0.2154, 0.7436, 0.25]], "relaxed_in": "r²SCAN", "starting_structure": "a calculated one from the Materials Project"}, "ground_state": {"method": "r²SCAN", "program": "our DFT code", "energy_above_hull_meV_per_atom": 25, "magnetic_order": "none"}, "notes_on_the_results": {"notes": ["The remaining notes are on the crystal's structure and ground state.", "The crystal lies 25 meV per atom above another structure of this formula, one built by analogy in space group C2/m."]}, "run_times": {"this_property": ["Our DFT code, r²SCAN single point with Bader charges (20 atoms, 150 k-points): 28 s on 4 vCPUs (AMD EPYC)."]}}